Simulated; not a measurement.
{"step": "SiH2I2* → SiH2I* + I*", "covered_by": "Cl*, 14 in the cell, or 9.2 a nm²", "face": "TaSi₂(10-12)", "about": "Part of a network of reactions for the thermal atomic layer deposition of TaSi2 on itself. The slab was cut from the crystal at rev-vdW-DF2's lattice (a = 4.800, c = 6.586 Å), and is 7.6 Å thick, with its lowest 52% of atoms held and Si outermost. In rev-vdW-DF2 it had the lowest surface energy of 24 endings of 6 low-index faces that aren't polar, each in its smallest cell, at chemical potentials midway between those of the film's equilibria with its two neighbouring solids. In rev-vdW-DF2's tests of this slab with Cl, CO and an adatom, a finer k-mesh than the energies' moved an energy of adsorption by up to 0.009 eV (0.6%), a wider cell (where the site was the same) by 0.01 eV (0.7%), and more held layers by 0.06 eV (3.8%), where the percentages are of those energies' mean size.", "method": "Plane-wave PAW DFT in our DFT code. rev-vdW-DF2 made the structures and vibrations, from starts that learned potentials proposed, and r²SCAN+rVV10, optB88-vdW and RPBE are single points on those structures. optB88-vdW is close kin to rev-vdW-DF2, so their agreement shows little. RPBE has no dispersion, so it binds large fragments too weakly, to the slab and to each other. A star marks what is adsorbed. Energies are electronic, with no zero-point energy unless they say so. PET-MAD ran with D3 dispersion. The slab is Ta27Si60, with its lowest 45 atoms held, in a cell of 1.53 nm² by 27.5 Å, with a dipole correction. Its k-mesh is 2×2 shifted for structures and 3×3 shifted for energies, which are extrapolated from a Gaussian smearing of 0.2 eV. Each energy had a search for lower electronic states. rev-vdW-DF2's also tested for a magnet, and the other methods have spin only where it found one. In a bond or a structure the slab's atoms are marked (s) and the layer's (l), and z is from the slab's highest atom under the layer alone. Atoms count as bonded within 1.22 times the sum of their covalent radii plus 0.1 Å, and hollows of different stacking aren't told apart. Wavenumbers are with the slab held still, so by the reduced mass the stretch of a bond to one of its atoms is too low, by up to about half where that atom is much the lighter. The layer is held still too, so the stretch of a heavy atom's bond to one of its light atoms can be several times too low. The layer's copies are spectators, and whatever the equation names is added to them. Every structure has that same count, which stay whole on the slab but are arranged anew, and its energy is taken against the layer alone, as its own search arranged it, which needn't be the lowest way. What is added can squeeze the spectators into the rest of a small cell, which can cost more than on a wide face at this coverage. Only a metal atom that is added, bare or in a complex, may bond to spectators, and not if one of its ligands is their like. Any other bond to one counts as another species, and so as another step. Whether such a layer would form, or last at a process's temperature, isn't tested here. Each reactant and product is at its lowest found, in a cell of its own with the whole layer. But SiH2I2* was sought by landing the free molecule, so a lower form may lie behind a barrier. A path may pass through such a form, and the values still count from the given one.", "the_layer_alone_in_rev-vdW-DF2": {"copies_by_their_bonds": {"Cl to 1 Si and 1 Ta": 8, "Cl to 1 Si": 6}, "it_rebuilds_the_face": "It moves atoms of the slab by up to about 1.4 Å."}, "search": "The learned potential PET-MAD began 18 scans and 40 guesses with the bonds half made, tried tops in 112 further arrangements of the spectators, and refined the lowest. DFT tried 2 of its lowest paths, and a lower one may exist. Moves between sites, of the spectators too, are taken to be faster than the step.", "known_errors": ["Against 15 barriers of small molecules on Ru, Rh, Ir and NiAl, derived from measurements (three are those of functionals that match molecular beams, one of them RPBE), the mean absolute error was 0.41 eV (46% of the mean size) in rev-vdW-DF2, 0.50 (55%) in r²SCAN+rVV10, 0.35 (39%) in optB88-vdW and 0.16 (18%) in RPBE. On average rev-vdW-DF2 put the 7 from the gas 0.56 eV (77%) too low, the 5 splittings on the surface 0.29 eV (31%) too low and the 3 recombinations 0.28 eV (22%) too high. In rev-vdW-DF2, 29 differences between them of over 0.2 eV (0.87 on average) were 58% off, and 86% had the right sign. So rev-vdW-DF2 missed our pass mark (0.2 eV and 25%, with differences under 50% off and 85% right in sign). RPBE met it. Trends between faces are barely tested. No measured case had a halogen, a precursor or a large ligand, or was on Mo or a silicide.", "That check is of clean faces. Among spectators only two values were checked, water's binding among O on Ru and CO's barrier to burning among O on Rh (with 0.44 of a layer, against the measured 0.5), and the mean absolute error was 0.18 eV (20% of the mean size) in rev-vdW-DF2, 0.33 (37%) in r²SCAN+rVV10, 0.18 (21%) in optB88-vdW and 0.27 (30%) in RPBE. These are too few for a pass.", "A lower arrangement may exist. A fragment that is no step's reactant has seldom had such a start.", "Of 161 random states and tops on covered faces, a search twice as long from another seed found one lower by over 0.1 eV for 29 (18%), by 1.12 eV at most, and only a higher one for 25. It found one for 1 of the 2 that had none.", "In 14 random cases with no spin in the narrower cells, VASP's r²SCAN+rVV10 gave the saddles' heights over their two ends within 0.008 eV of this program's on average (1.0% of their mean size), and 0.04 eV at worst."], "outcome": "The top is a saddle that was converged on DFT's forces, with a negative curvature along its mode. DFT relaxations from its two sides gave the structures before and after it. Those could stop at 0.05 eV/Å, so either may be a shelf and no true minimum. It's the highest point of a path of several stages, not all of which DFT followed. The reactants are still whole on both sides of this saddle, so it only changes how they're bound. ", "top_above_the_reactants_eV": {"covered": {"r²SCAN+rVV10": 2.72, "optB88-vdW": 2.55, "RPBE": 3.86}, "clean": {"rev-vdW-DF2": 0.14, "r²SCAN+rVV10": 0.1, "optB88-vdW": 0.31, "RPBE": -0.01}}, "top_above_the_free_molecule_eV": {"covered": {"r²SCAN+rVV10": 2.35, "optB88-vdW": 2.07, "RPBE": 4.04, "signs": "agree"}, "clean": {"rev-vdW-DF2": -1.02, "r²SCAN+rVV10": -1.05, "optB88-vdW": -0.83, "RPBE": 0.05}}, "top_above_the_products_eV": {"covered": {"r²SCAN+rVV10": 1.24, "optB88-vdW": 1.54, "RPBE": 1.38}, "clean": {"rev-vdW-DF2": 1.07, "r²SCAN+rVV10": 1.13, "optB88-vdW": 1.21, "RPBE": 0.8}}, "reaction_energy_eV": {"covered": {"rev-vdW-DF2": 1.09, "r²SCAN+rVV10": 1.48, "optB88-vdW": 1.01, "RPBE": 2.47, "range": "1.46 eV, 97% of their mean size (0.47 eV without RPBE)", "signs": "agree"}, "clean": {"rev-vdW-DF2": -0.92, "r²SCAN+rVV10": -1.03, "optB88-vdW": -0.91, "RPBE": -0.8}}, "rise_of_the_top_from_the_clean_face_eV": {"r²SCAN+rVV10": 3.4, "optB88-vdW": 2.9, "RPBE": 3.99, "signs": "agree"}, "rates": {"about": "By transition-state theory, at kT/h over the highest in free energy of the top and the two sides, with no tunnelling, diffusion or count of equivalent paths. Where two fragments meet, a constant is per site, and is to be multiplied by both coverages. The adsorbate's atoms vibrate harmonically on a rigid slab, with imaginary modes and those under 50 cm⁻¹ raised to that, which understates the entropy of what is loosely bound. They leave out the layer's own vibrations and the entropy of its arrangements.", "°C": [200, 300, 400], "forward": {"rev-vdW-DF2_zero_point_change_to_the_top_eV": -0.07, "rev-vdW-DF2_prefactor_over_the_top_at_300_°C_per_s": "4.3e+11", "log10_rate_constant_per_s": {"rev-vdW-DF2": [-14.5, -10.0, -6.7], "r²SCAN+rVV10": [-16.6, -11.7, -8.2], "optB88-vdW": [-14.8, -10.2, -7.0], "RPBE": [-28.7, -21.7, -16.7], "range": [14.2, 11.7, 10.0], "range_without_RPBE": [2.1, 1.7, 1.5]}}, "backward": {"rev-vdW-DF2_zero_point_change_to_the_top_eV": -0.06, "rev-vdW-DF2_prefactor_over_the_top_at_300_°C_per_s": "1.6e+12", "log10_rate_constant_per_s": {"rev-vdW-DF2": [-2.4, 0.1, 1.9], "r²SCAN+rVV10": [-0.4, 1.8, 3.3], "optB88-vdW": [-3.6, -0.8, 1.1], "RPBE": [-1.9, 0.6, 2.3], "range": [3.2, 2.6, 2.2], "range_without_RPBE": [3.2, 2.6, 2.2]}}, "from_the_gas": {"about": "Of an ideal gas that is trapped at every collision, and then either leaves or takes this step, on 15 sites a nm². It assumes a free way to where the path begins, which may be a ready hole in the layer, so the real chance may be orders of magnitude lower.", "collisions_per_site_and_s_at_10_Pa": [4800.0, 4400.0, 4000.0], "log10_chance_per_collision_if_the_way_in_is_free": {"rev-vdW-DF2": [-28.2, -24.1, -21.2], "r²SCAN+rVV10": [-30.2, -25.7, -22.6], "optB88-vdW": [-27.2, -23.2, -20.4], "RPBE": [-48.1, -40.5, -35.2], "range": [20.9, 17.3, 14.8], "range_without_RPBE": [3.0, 2.5, 2.2]}}}, "in_rev-vdW-DF2": {"apart": {"SiH2I2*": "it lies clear of the slab", "I*": "I to 1 Si", "SiH2I*": "Si to 1 Si"}, "along_the_path": {"before": {"eV_against_the_top_on_the_structures_mesh": -1.54, "parting_Si2–I5_Å": 2.46, "bonded": "it lies clear of the slab"}, "top": {"eV_against_the_top_on_the_structures_mesh": 0.0, "parting_Si2–I5_Å": 2.51, "bonded": "Si to 1 Si and 1 Ta; H to 1 Ta (×2)"}, "after": {"eV_against_the_top_on_the_structures_mesh": -0.31, "bonded": "I to 1 Si; Si to 1 Si and 2 Ta; H to 1 Ta (×2)"}}, "at_the_top": {"bonds_to_the_slab_Å": {"Si2–Si(s)": [2.75], "Si2–Ta(s)": [3.22], "H3–Ta(s)": [2.21], "H4–Ta(s)": [2.09]}, "own_bonds_Å": {"I1–Si2": 2.49, "Si2–H3": 1.56, "Si2–H4": 1.57, "Si2–I5": 2.51}, "bader_charge_e": 0.01, "bader_charges_e": {"I1": -0.28, "Si2": 1.85, "H3": -0.6, "H4": -0.62, "I5": -0.35}, "work_function_eV": {"the_layer_alone": 5.46, "with_it": 5.24}, "wavenumbers_cm-1": "66i 44 48 58 72 97 182 230 329 444 571 870 990 1588 1653", "to_the_nearest_spectators_Å": ["I1–Cl(l) 3.45", "I5–Cl(l) 3.49", "I1–Cl(l) 3.51"]}}, "notes": ["SiH2I2* is bound differently on the clean face (I to 1 Si and 1 Ta; Si to 1 Si; I to 1 Ta), so the two faces' values are of unlike states.", "The two faces' tops are bound in unlike ways, so their difference includes a change of path.", "In RPBE the reactant lies above the free molecule at this structure, so barriers and rates from that state mean little there."], "doubts": ["Some of these results are doubtful; see the notes after them."], "notes_on_the_results": {"doubts": ["SiH2I2*, with the layer, moves an atom of the slab by about 2.0 Å, so it doesn't simply lie on the face as that was cut.", "On PET-MAD 21 of 112 starts of SiH2I2* broke up, so it may split where it reaches the slab, as most of those starts put it in a ready hole in the layer. Its state is only the lowest that stayed whole.", "In rev-vdW-DF2 3 of 5 starts of SiH2I2* on the clean face didn't stay as they were. The lowest of those became SiHI* + H* + I*, 0.74 eV below the given state, which may be short-lived.", "On PET-MAD 26 of 112 starts of SiH2I2* on the clean face broke up, so it may split as it lands. Its state is only the lowest that stayed whole.", "I*, with the layer, moves an atom of the slab by about 1.51 Å, so it doesn't simply lie on the face as that was cut.", "I* on the clean face moves an atom of the slab by 1.39 Å, so it doesn't simply lie on the face as that was cut.", "SiH2I*, with the layer, moves an atom of the slab by about 1.92 Å, so it doesn't simply lie on the face as that was cut.", "The top, with the layer, moves an atom of the slab by about 1.75 Å, so it doesn't simply lie on the face as that was cut.", "The layer itself may not last. In rev-vdW-DF2 a structure of it in which one of the slab's atoms left its site lay 0.32 eV lower, and was set aside."]}, "run_times": ["a search for a fragment's layers with the learned potential PET-MAD (108 atoms): 3,490 s on 16 vCPUs (AMD EPYC).", "anneals by molecular dynamics, and relaxations with a learned potential, and not DFT (101 atoms): 125 s on one shared H100.", "relaxations with a learned potential, and not DFT (101 atoms): 1 s on one shared H100.", "rev-vdW-DF2 relaxation of a slab in our DFT code, 5 runs (101 atoms): 120 to 330 s each on 16 vCPUs (AMD EPYC, Intel Xeon).", "rev-vdW-DF2 single point on a slab in our DFT code, with a search for lower electronic states, 4 runs (101 to 106 atoms): 53 to 532 s each on 16 vCPUs (AMD EPYC).", "a search for a fragment's poses with the learned potential PET-MAD (92 atoms): 1,098 s on 16 vCPUs (AMD EPYC).", "a search for a step's saddles with the learned potential PET-MAD, 2 runs (92 to 106 atoms): 1,123 to 2,152 s each on 16 vCPUs (AMD EPYC, Intel Xeon).", "a search for a fragment's poses among spectators with the learned potential PET-MAD (106 atoms): 839 s on 16 vCPUs (Intel Xeon).", "rev-vdW-DF2 search for a saddle and its ends in our DFT code, with the learned potential PET-MAD choosing the steps (106 atoms): 3,614 s on 16 vCPUs (AMD EPYC).", "r²SCAN+rVV10 single point on a slab in our DFT code, with a search for lower electronic states, 2 runs (101 to 106 atoms): 284 to 328 s each on 16 vCPUs (AMD EPYC, Intel Xeon).", "optB88-vdW single point on a slab in our DFT code, with a search for lower electronic states, 2 runs (101 to 106 atoms): 115 to 117 s each on 16 vCPUs (AMD EPYC, Intel Xeon).", "RPBE single point on a slab in our DFT code, with a search for lower electronic states, 2 runs (101 to 106 atoms): 97 to 205 s each on 16 vCPUs (AMD EPYC, Intel Xeon).", "rev-vdW-DF2 force constants of an adsorbate by finite differences in our DFT code (106 atoms): 621 s on 16 vCPUs (AMD EPYC)."]}